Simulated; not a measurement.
{"material": "Hf0.5Zr0.5O2 with Ga on 12.5% of the cation sites and compensating vacancies on 3.12% of the O sites, as a (111) film at 0% biaxial strain", "wanted": "its permittivity, stiffness and piezoelectric constants", "series": ["Hf0.5Zr0.5O2 with 2n Ga on cation sites and n anion vacancies, in a cell of 32 formula units, as a (111) film at 0% strain: the number n changes", "Hf0.5Zr0.5O2 with 4 X on cation sites and 2 anion vacancies, in a cell of 32 formula units, as a (111) film at 0% strain: the element X changes", "Fluorite oxides with 4 Ga on cation sites and 2 anion vacancies, in a cell of 32 formula units, as a (111) film at 0% strain: the host changes", "Hf0.5Zr0.5O2 with 4 Ga on cation sites and 2 anion vacancies, in a cell of 32 formula units, as a (111) film: the strain changes"], "method": "Plane-wave PAW DFT in our DFT code, at 0 K, in a neutral periodic cell of 32 formula units, Hf14Zr14Ga4O62, with a smooth cutoff centred at 570 eV (510 in HSE06). Structures were searched with the learned potential PET-MAD, and relaxed on the forces of r²SCAN+rVV10. The cations are in one fixed quasi-random arrangement. Vacancies and guest anions are on the lowest sites that a search of each stress-free phase found. The search for the tetragonal phase leans against forms in which Hf and Zr lose their eighth bond, so such a form can lie lower. The film is a bulk cell with no surfaces, whose plane is held at this strain from the same composition's stress-free polar phase (positive is tensile). It can stretch and shear out of that plane. The other phases are clamped to that plane, each in the lowest of the orientations that fit it best. One that wasn't found may last in an orientation that fits less well. Values in r²SCAN, PBEsol and LDA are each relaxed again in that functional, on its own lattice. Gaps are between the last filled and the first empty level on four k-points that include Γ, after a search for lower electronic states, and HSE06's are on the r²SCAN+rVV10 structures. Optical permittivities and Born charges are by perturbation theory, on k-points that our DFT code refines. The ions' harmonic response, the stiffness and the Berry phases are by finite differences on the k-point (¼, ¼, ¼).", "definitions": "Permittivities are relative and at fixed strain, stiffnesses are at fixed field, and piezoelectric constants are the proper ones. All are those of one domain, with no part from moving walls, hopping defects or a change of phase. Axes 1, 2 and 3 are x, y and z, which lie along or near each cell's a, b and c. In the polar phase a is the long axis, and c points along the polarisation as counted from the fluorite structure. The tetragonal phase has a cell like the fluorite's, and its fourfold axis is that of its largest shift, which is usually a. d33f is along the normal of the film, with the plane across it clamped. A mean is a third of the trace. Stiffnesses are the slopes of the stress in the strained state, and C13 is that of σ3. The effective polar frequency is that at which one vibration with all the Born charges' strength would give the ions' part of the permittivity. The shifts are means along axis 3, for a field or a strain along it, and linearity is tested only there. Coordinations are Hoppe's effective ones.", "known_errors": ["Mean errors of r²SCAN+rVV10 against measurements at room temperature, with marks that were set beforehand: monoclinic and polar fluorites' static permittivity, 17% on 4 values (mark 25%); bulk yttria-stabilised zirconia's static permittivity, 21% on 4 values (mark 20%) and 44% on 1 change with doping, which misses; doped tetragonal and cubic films' static permittivity, 41% on 6 values (mark 25%), which misses; yttria-stabilised zirconia's optical permittivity, 9% on 1 value (mark 10%).", "For HfO2 and its alloys alone, the sizes were off by these amounts: static permittivity −31 to +145% (8 values).", "For ZrO2 and its alloys alone, the sizes were off by these amounts: static permittivity −11 to +27% (6 values); optical permittivity +9% (1 value).", "Laboratories differ by up to about half on these permittivities. Stiffnesses, piezoelectric constants, strained films and uncompensated vacancies weren't checked against measurements.", "Against denser k-meshes, in one or two doped cells, the semilocal permittivities, stiffnesses and e33 moved by 0.2% at most, and the shears' e by under 2%, but the one k-point splits tetragonal HfO2's two equal principal values by up to 6%.", "In 16 polar cells VASP, along our DFT code's patterns of shifts, differed on average by 2.9% in the ions' part of ε33, 3.7% in e33 and 0.6% in C33.", "In 3 doped hafnias, the standard deviation between two or three quasi-random arrangements was 0 to 2% in the monoclinic phase's mean static permittivity, 1 to 5% in the polar one's, 18 to 39% in the tetragonal one's and 7 to 43% in e33.", "In 5 doped zirconias, the standard deviation between two or three quasi-random arrangements was 0 to 1% in the monoclinic phase's mean static permittivity, 1 to 10% in the polar one's, 2 to 7% in the tetragonal one's and 3 to 32% in e33."], "doubts": ["Some of these results are doubtful; see the notes after them."], "phases": {"polar orthorhombic (Pca2₁)": {"mean_static_permittivity": {"r²SCAN+rVV10": 23.8, "r²SCAN": 24.4, "PBEsol": 25.4, "LDA": 24.9}, "static_permittivity_normal_to_the_film": {"r²SCAN+rVV10": 25.7, "r²SCAN": 26.2, "PBEsol": 27.4, "LDA": 27.8}, "static_permittivity_11_22_33": {"r²SCAN+rVV10": [19.8, 24.1, 27.6], "r²SCAN": [20.1, 25.1, 28.2], "PBEsol": [20.9, 25.9, 29.4], "LDA": [20.2, 24.8, 29.7]}, "mean_optical_permittivity": {"r²SCAN+rVV10": 4.73, "r²SCAN": 4.7, "PBEsol": 5.15, "LDA": 5.16}, "e33_C_per_m2": {"r²SCAN+rVV10": -1.29, "r²SCAN": -1.24, "PBEsol": -1.29, "LDA": -1.48}, "e31_C_per_m2": {"r²SCAN+rVV10": -1.53, "r²SCAN": -1.7, "PBEsol": -1.44, "LDA": -1.15}, "e32_C_per_m2": {"r²SCAN+rVV10": -1.58, "r²SCAN": -1.53, "PBEsol": -1.6, "LDA": -1.77}, "e15_C_per_m2": {"r²SCAN+rVV10": -0.15, "r²SCAN": -0.18, "PBEsol": -0.11, "LDA": -0.07}, "e24_C_per_m2": {"r²SCAN+rVV10": 0.58, "r²SCAN": 0.54, "PBEsol": 0.61, "LDA": 0.73}, "d33f_pm_per_V": {"r²SCAN+rVV10": -2.97, "r²SCAN": -3.0, "PBEsol": -2.81, "LDA": -3.01}, "C11_C22_C33_GPa": {"r²SCAN+rVV10": [320, 363, 371], "r²SCAN": [301, 360, 366], "PBEsol": [308, 346, 354], "LDA": [340, 364, 373]}, "C23_C13_C12_GPa": {"r²SCAN+rVV10": [126, 93, 126], "r²SCAN": [124, 84, 118], "PBEsol": [121, 93, 123], "LDA": [129, 107, 139]}, "C44_C55_C66_GPa": {"r²SCAN+rVV10": [72, 57, 86], "r²SCAN": [70, 51, 83], "PBEsol": [67, 53, 82], "LDA": [71, 59, 87]}, "gap_eV": {"r²SCAN+rVV10": 4.28, "r²SCAN": 4.32, "PBEsol": 3.77, "LDA": 3.78, "HSE06": 5.42}, "lattice_constants_A": {"r²SCAN+rVV10": [5.245, 5.003, 5.083], "r²SCAN": [5.264, 5.015, 5.098], "PBEsol": [5.237, 5.001, 5.079], "LDA": [5.186, 4.962, 5.035]}, "what_explains_them_in_r²SCAN+rVV10": {"angles_deg": [89.9, 89.8, 90.2], "volume_per_cation_site_A3": 33.34, "density_g_per_cm3": 7.854, "by_element": {"Ga": {"coordination": 5.1, "bond_A": 1.961, "bader_charge_e": 2.0, "mean_born_charge_e": 3.44, "shift_against_O_pm_per_MV_per_cm": 0.9, "shift_against_O_pm_per_percent_of_strain": -0.78}, "Hf": {"coordination": 6.4, "bond_A": 2.117, "bader_charge_e": 2.72, "mean_born_charge_e": 5.16, "shift_against_O_pm_per_MV_per_cm": 0.98, "shift_against_O_pm_per_percent_of_strain": -0.68}, "Zr": {"coordination": 6.4, "bond_A": 2.13, "bader_charge_e": 2.68, "mean_born_charge_e": 5.25, "shift_against_O_pm_per_MV_per_cm": 1.03, "shift_against_O_pm_per_percent_of_strain": -1.15}, "O": {"coordination": 3.2, "bond_A": 2.102, "bader_charge_e": -1.35, "mean_born_charge_e": -2.57}}, "mean_stress_in_the_plane_GPa": 0.2, "anions'_mean_polar_shift_A": 0.196, "vacancies'_and_guest_anions'_sites": [{"what": "anion vacancy", "bonded_sites": ["Ga", "Hf", "Zr"], "nearest_dopant_A": 2.1, "nearest_vacancy_A": 2.8}, {"what": "anion vacancy", "bonded_sites": ["Ga", "Zr", "Zr"], "nearest_dopant_A": 2.2, "nearest_vacancy_A": 2.8}], "effective_polar_frequency_per_cm": 291, "ions'_part_of_the_permittivity_33": {"linear": 22.8, "between fields of ±1 MV/cm": 22.9}, "with_the_ions_clamped": {"e33_C_per_m2": 0.45, "C33_GPa": 435}, "ions'_part_of_e33_C_per_m2": {"linear": -1.73, "between strains of ±0.5%": -1.74}}}, "tetragonal (P4₂/nmc)": {"orientation": "It has its fourfold axis at about 55° to the film's normal.", "mean_static_permittivity": {"r²SCAN+rVV10": 29.8, "r²SCAN": 28.2, "PBEsol": 29.2, "LDA": 29.0}, "static_permittivity_normal_to_the_film": {"r²SCAN+rVV10": 34.6, "r²SCAN": 26.2, "PBEsol": 28.0, "LDA": 33.4}, "static_permittivity's_principal_values": {"r²SCAN+rVV10": [23.3, 29.2, 36.7], "r²SCAN": [21.2, 29.4, 34.0], "PBEsol": [23.0, 31.4, 33.2], "LDA": [23.5, 29.1, 34.6]}, "mean_optical_permittivity": {"r²SCAN+rVV10": 4.77, "r²SCAN": 4.74, "PBEsol": 5.19, "LDA": 5.19}, "gap_eV": {"r²SCAN+rVV10": 4.24, "r²SCAN": 4.31, "PBEsol": 3.71, "LDA": 3.69, "HSE06": 5.38}, "lattice_constants_A": {"r²SCAN+rVV10": [5.182, 5.04, 5.07], "r²SCAN": [5.202, 5.058, 5.084], "PBEsol": [5.175, 5.039, 5.068], "LDA": [5.124, 4.997, 5.027]}, "share_of_Hf_and_Zr_with_eight_bonds_of_those_that_vacancies_allow": {"r²SCAN+rVV10": 0.48, "r²SCAN": 0.52, "PBEsol": 0.52, "LDA": 0.48}, "what_explains_them_in_r²SCAN+rVV10": {"angles_deg": [89.6, 90.7, 90.5], "volume_per_cation_site_A3": 33.1, "density_g_per_cm3": 7.911, "by_element": {"Ga": {"coordination": 4.3, "bond_A": 1.903, "bader_charge_e": 1.98, "mean_born_charge_e": 3.31, "shift_against_O_pm_per_MV_per_cm": 3.02}, "Hf": {"coordination": 6.4, "bond_A": 2.123, "bader_charge_e": 2.73, "mean_born_charge_e": 5.17, "shift_against_O_pm_per_MV_per_cm": 1.11}, "Zr": {"coordination": 6.7, "bond_A": 2.154, "bader_charge_e": 2.69, "mean_born_charge_e": 5.28, "shift_against_O_pm_per_MV_per_cm": 1.45}, "O": {"coordination": 3.2, "bond_A": 2.106, "bader_charge_e": -1.35, "mean_born_charge_e": -2.57}}, "mean_stress_in_the_plane_GPa": 1.3, "anions'_mean_tetragonal_shift_along_a_b_c_A": [0.29, 0.04, 0.04], "vacancies'_and_guest_anions'_sites": [{"what": "anion vacancy", "bonded_sites": ["Ga", "Ga", "Hf", "Zr"], "nearest_dopant_A": 2.1, "nearest_vacancy_A": 3.3}, {"what": "anion vacancy", "bonded_sites": ["Ga", "Hf", "Hf", "Zr"], "nearest_dopant_A": 2.1, "nearest_vacancy_A": 3.3}], "effective_polar_frequency_per_cm": 254, "ions'_part_of_the_permittivity_33": {"linear": 28.5, "between fields of ±1 MV/cm": 35.3}}}, "monoclinic (P2₁/c)": {"orientation": "It has its long axis (when stress-free) at about 55° to the film's normal, its twofold axis at about 55° to the film's normal and the normal within its acute angle.", "mean_static_permittivity": {"r²SCAN+rVV10": 23.9, "r²SCAN": 24.6, "PBEsol": 24.2, "LDA": 22.8}, "static_permittivity_normal_to_the_film": {"r²SCAN+rVV10": 21.4, "r²SCAN": 21.2, "PBEsol": 21.8, "LDA": 21.4}, "static_permittivity's_principal_values": {"r²SCAN+rVV10": [16.8, 22.3, 32.5], "r²SCAN": [17.1, 22.8, 33.9], "PBEsol": [17.6, 22.9, 32.2], "LDA": [17.0, 21.8, 29.8]}, "mean_optical_permittivity": {"r²SCAN+rVV10": 4.6, "r²SCAN": 4.57, "PBEsol": 5.0, "LDA": 5.01}, "gap_eV": {"r²SCAN+rVV10": 4.15, "r²SCAN": 4.18, "PBEsol": 3.66, "LDA": 3.67, "HSE06": 5.3}, "lattice_constants_A": {"r²SCAN+rVV10": [5.064, 5.372, 5.144], "r²SCAN": [5.074, 5.396, 5.157], "PBEsol": [5.059, 5.371, 5.141], "LDA": [5.019, 5.314, 5.1]}, "what_explains_them_in_r²SCAN+rVV10": {"angles_deg": [85.3, 91.2, 88.1], "volume_per_cation_site_A3": 34.83, "density_g_per_cm3": 7.519, "by_element": {"Ga": {"coordination": 5.0, "bond_A": 1.959, "bader_charge_e": 2.0, "mean_born_charge_e": 3.47, "shift_against_O_pm_per_MV_per_cm": 1.12}, "Hf": {"coordination": 6.2, "bond_A": 2.114, "bader_charge_e": 2.72, "mean_born_charge_e": 5.14, "shift_against_O_pm_per_MV_per_cm": 1.29}, "Zr": {"coordination": 6.0, "bond_A": 2.119, "bader_charge_e": 2.68, "mean_born_charge_e": 5.21, "shift_against_O_pm_per_MV_per_cm": 1.15}, "O": {"coordination": 3.1, "bond_A": 2.096, "bader_charge_e": -1.35, "mean_born_charge_e": -2.56}}, "mean_stress_in_the_plane_GPa": 4.2, "vacancies'_and_guest_anions'_sites": [{"what": "anion vacancy", "bonded_sites": ["Ga", "Hf", "Zr"], "nearest_dopant_A": 2.2, "nearest_vacancy_A": 5.7}, {"what": "anion vacancy", "bonded_sites": ["Ga", "Zr", "Zr"], "nearest_dopant_A": 2.0, "nearest_vacancy_A": 5.7}], "effective_polar_frequency_per_cm": 285, "ions'_part_of_the_permittivity_33": {"linear": 26.6, "between fields of ±1 MV/cm": 26.6}}}}, "r²SCAN+rVV10_structure_of_the_polar_phase": {"cell_A": [[10.489, -0.023, 0.045], [-0.014, 10.006, 0.045], [-0.014, -0.023, 10.166]], "fractional_positions": {"Ga": "0.9974 0.9965 0.9882; 0.7884 0.4985 0.7417; 0.4671 0.5031 0.4851; 0.4960 0.2905 0.2749", "Hf": "0.9822 0.9903 0.5043; 0.0236 0.7667 0.2506; 0.9909 0.4983 0.4982; 0.0102 0.2536 0.7559; 0.7374 0.7509 0.4969; 0.7410 0.2753 0.5298; 0.5097 0.7292 0.7264; 0.5210 0.7564 0.2440; 0.4745 0.4828 0.0122; 0.5086 0.2669 0.7502; 0.2832 0.0000 0.2440; 0.2376 0.7587 0.0033; 0.2362 0.7669 0.5024; 0.2289 0.2527 0.0048", "Zr": "0.0135 0.7604 0.7567; 0.9827 0.4907 0.0042; 0.0120 0.2509 0.2552; 0.7579 0.9855 0.7578; 0.7703 0.9742 0.2389; 0.7294 0.7305 0.9754; 0.7634 0.4870 0.2597; 0.7313 0.2682 0.0066; 0.4944 0.9797 0.9763; 0.4919 0.9960 0.5002; 0.2644 0.9934 0.7512; 0.2633 0.4938 0.7515; 0.2565 0.4939 0.2522; 0.2357 0.2587 0.5028", "O": "0.8568 0.8518 0.8720; 0.8838 0.8572 0.6256; 0.8742 0.8451 0.3750; 0.9108 0.8957 0.1213; 0.9274 0.5955 0.8297; 0.8223 0.5888 0.5698; 0.9367 0.5896 0.3196; 0.8140 0.5850 0.0791; 0.8554 0.3605 0.8747; 0.9005 0.3637 0.6273; 0.8595 0.3529 0.3821; 0.8840 0.3517 0.1292; 0.9177 0.0981 0.8514; 0.8235 0.1025 0.5977; 0.9149 0.0947 0.3380; 0.7148 0.1418 0.1612; 0.6034 0.8612 0.8544; 0.6368 0.8848 0.6147; 0.6233 0.9010 0.3647; 0.6489 0.8822 0.1030; 0.6771 0.6301 0.8100; 0.5709 0.6418 0.5569; 0.6857 0.6607 0.3183; 0.5654 0.6478 0.0726; 0.5901 0.3611 0.9065; 0.6636 0.3781 0.6738; 0.6082 0.3808 0.4023; 0.6193 0.3853 0.1477; 0.6604 0.1118 0.8903; 0.5815 0.1560 0.5850; 0.3605 0.8583 0.8741; 0.3868 0.8590 0.6221; 0.3723 0.8659 0.3710; 0.4009 0.8565 0.1184; 0.4287 0.5858 0.8339; 0.3270 0.6046 0.5817; 0.4320 0.5946 0.3164; 0.3105 0.5874 0.0755; 0.3519 0.3522 0.8778; 0.3966 0.3676 0.6253; 0.3578 0.3716 0.3831; 0.3781 0.3476 0.1361; 0.4316 0.0911 0.8133; 0.3243 0.0947 0.5710; 0.4566 0.1135 0.3211; 0.3378 0.0939 0.0655; 0.1106 0.8952 0.8874; 0.1345 0.8946 0.6307; 0.1178 0.9012 0.3823; 0.1616 0.8822 0.1409; 0.1799 0.6603 0.8275; 0.0736 0.6595 0.5787; 0.1809 0.6608 0.3330; 0.0648 0.6609 0.0758; 0.1067 0.3887 0.8765; 0.1411 0.3928 0.6251; 0.1103 0.3889 0.3757; 0.1303 0.3881 0.1258; 0.1763 0.1548 0.8276; 0.0703 0.1538 0.5795; 0.1874 0.1586 0.3199; 0.0647 0.1439 0.0789"}}, "notes_on_the_results": {"doubts": ["In r²SCAN the polar cell lies 25% of the way from the pure phase to the tetragonal phase, so its piezoelectric constants can be far from an undistorted one's.", "In every method the tetragonal cell has distorted with the cell's own period, and only 48 to 52% of the Hf and Zr that could have eight bonds keep them. That can halve its permittivity.", "The tetragonal phase's ions don't respond linearly to fields of ±1 MV/cm in r²SCAN+rVV10, so its linear values may hold only for much smaller ones.", "In every method the monoclinic cell lies 27 to 29% of the way from the pure phase to the polar phase, so its permittivity can be far from an undistorted one's."]}, "run_times": ["one phase's search with PET-MAD, and its r²SCAN+rVV10 relaxations in our DFT code, 3 runs (94 atoms): 1,280 to 2,510 s each on 4 vCPUs (AMD EPYC).", "one phase's search with PET-MAD, and its r²SCAN+rVV10 relaxations in our DFT code, 3 runs (94 atoms): 2,542 to 5,238 s each on 8 vCPUs (AMD EPYC, Intel Xeon).", "one phase's r²SCAN+rVV10 relaxations in our DFT code as a clamped film, with starts and steps from PET-MAD, 3 runs (94 atoms): 113 to 1,106 s each on 8 vCPUs (AMD EPYC, Intel Xeon).", "r²SCAN+rVV10 relaxations and responses to fields and strains, for 3 phases, in our DFT code (94 atoms): 6,719 s on 16 vCPUs (Intel Xeon).", "the phases relaxed again in r²SCAN, in our DFT code, with steps from PET-MAD (94 atoms): 308 s on 8 vCPUs (Intel Xeon).", "r²SCAN relaxations and responses to fields and strains, for 3 phases, in our DFT code (94 atoms): 3,947 s on 16 vCPUs (Intel Xeon).", "the phases relaxed again in PBEsol, in our DFT code, with steps from PET-MAD (94 atoms): 168 s on 8 vCPUs (Intel Xeon).", "PBEsol relaxations and responses to fields and strains, for 3 phases, in our DFT code (94 atoms): 1,248 s on 16 vCPUs (AMD EPYC).", "the phases relaxed again in LDA, in our DFT code, with steps from PET-MAD (94 atoms): 389 s on 8 vCPUs (Intel Xeon).", "LDA relaxations and responses to fields and strains, for 3 phases, in our DFT code (94 atoms): 1,560 s on 16 vCPUs (Intel Xeon).", "HSE06 single points in our DFT code, with a search for lower electronic states (94 atoms): 28 s on one H100."]}